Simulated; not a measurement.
{"material": "amorphous SiO₂/largely crystalline HfO₂ with an oxide layer of 75% Po and 25% In", "family": "dipole layers between amorphous silica and largely crystalline hafnia", "design": {"dopant": "Po", "codopant": "In", "share": 25}, "added_cations_1e14_per_cm2": {"In": 1.81, "Po": 5.44}, "method": "Learned potentials made this structure. NEP89 quenched the two films, and PET-MAD relaxed them, and then, with every mass set to 25 u, melted the middle of the stack at 5000 K, held it at 3200 K for 4.5 ps, cooled it to 1400 K in 9 ps and then to 100 K, and relaxed it. r²SCAN at 500 eV (PAW, Γ point, dipole correction) then relaxed it for up to 12 steps, towards 0.12 eV/Å. Atoms tagged 0 stayed where the potentials put them, and those tagged 2 moved as one body. The undoped stacks' and crystalline oxides' values were calculated beforehand in the DFT code, with the same PAW files. A threshold shift is the vacuum step of a blank, which is the same stack with a layer of HfO₂, less this stack's.", "check_against_measurements": "This method missed its check: for six elements, differences between mean shifts were 0.32 V off, where 0.25 was allowed and predicting no change gives 0.44. That supports a large change's direction, and not its size. The other quantities are unchecked. No measured shift was compared for In. No measured shift was compared for Po.", "limits": "There is no silicon channel, gate metal or fixed charge, and the layer was put at the interface by hand. The potentials have no explicit long-range electrostatics. PET-MAD's energies favour large dipoles more than r²SCAN's do, so it probably exaggerates differences between layers. The slab's free faces can set its gap. The melt's height is fixed by an assumed volume for each oxide, which the added thickness mostly repeats.", "note": "This is one small glass. Its step scatters from glass to glass by 0.6 to 1.2 V, depending on the layer, so only the mean of many is a prediction. A state's shares are as the DFT code divides it among the atoms, and another division would give other shares.", "zero_of_the_shifts": "The blank only adds HfO₂ to HfO₂, which should shift nothing, yet its vacuum step lies 0.26 ± 0.05 V from that of the stack with no layer, for an unknown cause. So the zero of these shifts is unsure by about that much, and those from the blank were mostly more negative than the measured ones.", "threshold_shift_of_all_cells_V": {"mean": -0.716, "standard_error": 0.068, "cells": 125, "mean_from_the_stack_with_no_layer": -0.455}, "r2SCAN": {"vacuum_step_hafnia_less_silica_eV": -1.359, "slab_gap_eV": 3.135, "highest_filled_state_shares": {"O": 0.95, "Si": 0.0, "Hf": 0.05, "Po": 0.0, "In": 0.0}, "lowest_empty_state_shares": {"O": 0.46, "Si": 0.01, "Hf": 0.04, "Po": 0.49, "In": 0.0}, "threshold_shift_V": -0.286, "largest_force_left_eV_per_angstrom": 0.541, "dopants": {"In": {"effective_coordination_number": 4.76, "oxygen_bond_angstrom": 2.109, "share_of_its_oxygens_on_Si": 0.45, "share_of_its_oxygens_on_Hf": 0.55}, "Po": {"effective_coordination_number": 3.67, "oxygen_bond_angstrom": 2.09, "share_of_its_oxygens_on_Si": 0.23, "share_of_its_oxygens_on_Hf": 0.77}}, "Si_O_Si_bridges": 42, "oxygens_on_one_Si": 12, "O_O_bonds": 0}, "structure_from_the_learned_potentials": {"cell_angstrom": [10.5, 10.5, 29.0], "elements": "O Si Si O O Si Si O O Si O O Si O O O O O Si O O O O O O O O O Si O O Si O O O Si Si O O O Si O O O Si O O Si O O Si Si Si O Si O O O O Si O O Si Si Si O Si Si O O O O O O Hf O Hf Hf O O O O Hf Hf O Hf O O O O O O Hf Hf O O Hf Hf O O Hf O O Hf Hf O O O O Hf Hf O O Hf O O Hf O O O O O Hf O O Hf O Hf O Hf O O O O Hf O O O Hf O O O O Hf O O O O O O Po O O Po O Po O Po Po O In O O O In O Po", "tags": "01110100000101101000111101010101000000001111011110100011100101011101100111221122212122111222121122112212222111121121112212121211122222121122112111111111111111111111111", "positions_angstrom": [[0.079, 10.281, 7.435], [8.218, 1.197, 10.61], [7.651, 5.954, 10.023], [1.109, 3.346, 9.572], [1.404, 2.57, 7.231], [6.824, 3.227, 8.889], [5.028, 10.358, 6.799], [2.867, 2.865, 5.121], [10.083, 4.404, 7.454], [9.795, 4.608, 5.843], [2.537, 8.238, 8.203], [7.112, 0.224, 9.924], [1.362, 2.436, 5.609], [6.742, 8.679, 12.095], [4.824, 0.895, 10.986], [9.0, 10.304, 5.276], [9.052, 6.417, 9.357], [5.268, 10.115, 8.378], [1.043, 3.939, 8.031], [8.203, 4.44, 5.492], [8.908, 9.011, 8.814], [6.674, 7.246, 9.957], [1.992, 0.696, 9.665], [0.48, 8.115, 10.105], [4.459, 1.349, 6.495], [9.482, 8.993, 12.107], [0.972, 0.906, 5.219], [4.278, 2.02, 18.044], [0.024, 10.211, 5.797], [7.959, 5.443, 11.516], [4.045, 9.175, 6.266], [4.413, 2.284, 11.781], [6.815, 3.069, 7.275], [0.403, 8.743, 5.276], [2.076, 5.134, 7.636], [9.358, 0.05, 8.487], [3.682, 5.298, 7.858], [0.218, 3.483, 5.082], [10.279, 6.094, 5.393], [7.656, 1.917, 5.156], [4.132, 5.185, 11.095], [8.077, 5.936, 14.139], [0.503, 1.725, 11.733], [4.959, 3.775, 11.394], [0.621, 7.326, 6.016], [3.986, 5.365, 9.469], [9.754, 0.32, 20.201], [5.615, 0.691, 9.575], [4.45, 8.724, 10.764], [2.228, 7.192, 5.805], [8.037, 9.54, 12.601], [4.264, 2.882, 5.967], [7.805, 0.562, 6.021], [8.265, 0.832, 7.566], [0.342, 8.191, 11.747], [5.546, 2.246, 9.106], [6.891, 4.811, 9.153], [6.435, 10.212, 6.017], [4.238, 3.925, 7.224], [8.43, 4.781, 12.924], [4.31, 6.599, 7.104], [9.957, 4.343, 12.967], [3.308, 7.849, 6.814], [1.536, 2.009, 10.454], [9.883, 7.725, 8.925], [9.621, 0.827, 9.855], [7.058, 3.302, 5.704], [5.706, 7.81, 11.126], [2.71, 5.187, 11.832], [5.545, 3.432, 5.087], [0.199, 7.421, 7.601], [4.625, 1.921, 13.35], [4.364, 7.553, 20.204], [6.039, 2.909, 15.776], [4.114, 3.809, 22.392], [0.232, 3.812, 23.866], [7.735, 3.006, 17.014], [3.17, 7.389, 18.667], [5.53, 5.564, 21.909], [3.0, 5.559, 22.104], [2.674, 0.308, 23.914], [5.436, 7.212, 15.227], [6.778, 2.058, 23.492], [3.079, 3.768, 18.562], [8.251, 5.559, 22.104], [6.779, 9.057, 23.492], [2.259, 9.702, 14.801], [9.48, 7.402, 20.258], [1.885, 1.367, 19.289], [7.923, 7.307, 23.916], [5.483, 3.812, 23.864], [5.527, 2.062, 21.907], [1.296, 5.29, 13.279], [1.529, 9.056, 23.494], [2.012, 9.21, 18.611], [9.679, 5.72, 17.912], [1.529, 5.558, 23.494], [4.116, 7.309, 22.393], [9.669, 9.456, 18.069], [9.456, 3.853, 20.306], [1.529, 2.058, 23.492], [0.233, 0.312, 23.866], [7.195, 5.107, 16.545], [9.366, 3.809, 22.392], [9.365, 7.31, 22.392], [0.232, 7.313, 23.868], [0.278, 2.062, 21.908], [0.649, 5.157, 15.295], [6.977, 0.193, 20.243], [10.395, 5.603, 19.719], [6.076, 8.712, 16.354], [3.001, 9.058, 22.104], [2.01, 2.64, 16.993], [9.313, 5.952, 16.015], [7.924, 0.307, 23.915], [1.838, 3.269, 13.994], [8.203, 0.435, 18.683], [4.301, 0.158, 20.105], [2.674, 7.306, 23.917], [3.0, 2.06, 22.103], [10.469, 7.595, 15.53], [8.25, 9.059, 22.104], [0.262, 8.891, 19.7], [2.675, 3.808, 23.918], [4.19, 3.644, 20.188], [9.364, 0.31, 22.391], [7.173, 2.376, 18.799], [0.144, 2.281, 19.741], [3.389, 5.577, 17.899], [4.114, 0.309, 22.391], [5.482, 0.313, 23.865], [0.28, 5.563, 21.91], [8.251, 2.06, 22.102], [5.482, 7.312, 23.868], [5.601, 9.242, 19.764], [0.279, 9.062, 21.908], [0.237, 1.352, 14.781], [2.486, 6.741, 14.176], [6.779, 5.558, 23.494], [5.529, 9.062, 21.909], [1.386, 7.039, 19.573], [5.337, 10.313, 15.4], [7.925, 3.808, 23.917], [0.605, 3.167, 15.67], [0.293, 6.774, 12.415], [7.889, 2.688, 10.058], [1.776, 9.0, 12.036], [9.574, 2.015, 18.092], [9.24, 3.753, 15.965], [8.028, 7.912, 16.282], [9.497, 9.294, 15.851], [2.819, 2.419, 11.444], [7.306, 3.708, 13.454], [2.797, 0.617, 17.679], [4.575, 8.613, 17.783], [3.308, 8.448, 13.692], [6.874, 9.456, 18.126], [6.442, 1.312, 14.525], [6.139, 5.154, 14.805], [1.298, 4.045, 19.379], [2.632, 9.262, 9.911], [8.095, 0.663, 12.143], [7.772, 1.045, 16.408], [7.925, 9.624, 14.208], [5.484, 1.971, 19.84], [5.064, 6.402, 11.769], [1.711, 1.288, 13.379]]}, "structure_after_r2SCAN": {"cell_angstrom": [10.5, 10.5, 29.0], "elements": "O Si Si O O Si Si O O Si O O Si O O O O O Si O O O O O O O O O Si O O Si O O O Si Si O O O Si O O O Si O O Si O O Si Si Si O Si O O O O Si O O Si Si Si O Si Si O O O O O O Hf O Hf Hf O O O O Hf Hf O Hf O O O O O O Hf Hf O O Hf Hf O O Hf O O Hf Hf O O O O Hf Hf O O Hf O O Hf O O O O O Hf O O Hf O Hf O Hf O O O O Hf O O O Hf O O O O Hf O O O O O O Po O O Po O Po O Po Po O In O O O In O Po", "tags": "01110100000101101000111101010101000000001111011110100011100101011101100111221122212122111222121122112212222111121121112212121211122222121122112111111111111111111111111", "positions_angstrom": [[0.079, 10.281, 7.435], [8.161, 1.279, 10.55], [7.52, 6.039, 9.918], [1.049, 3.37, 9.579], [1.404, 2.57, 7.231], [6.747, 3.276, 8.866], [5.028, 10.358, 6.799], [2.867, 2.865, 5.121], [10.083, 4.404, 7.454], [9.795, 4.608, 5.843], [2.537, 8.238, 8.203], [7.062, 0.279, 9.906], [1.362, 2.436, 5.609], [6.615, 8.796, 12.08], [4.79, 0.965, 10.993], [9.0, 10.304, 5.276], [8.894, 6.434, 9.182], [5.268, 10.115, 8.378], [1.043, 3.939, 8.031], [8.203, 4.44, 5.492], [8.845, 9.029, 8.77], [6.563, 7.343, 9.905], [1.915, 0.738, 9.661], [0.32, 8.095, 10.095], [4.459, 1.349, 6.495], [9.31, 9.129, 12.086], [0.972, 0.906, 5.219], [3.669, 2.708, 18.057], [0.024, 10.211, 5.797], [7.905, 5.585, 11.414], [4.045, 9.175, 6.266], [4.321, 2.35, 11.756], [6.815, 3.069, 7.275], [0.403, 8.743, 5.276], [2.076, 5.134, 7.636], [9.358, 0.05, 8.487], [3.682, 5.298, 7.858], [0.218, 3.483, 5.082], [10.279, 6.094, 5.393], [7.656, 1.917, 5.156], [4.05, 5.268, 11.088], [7.908, 6.164, 14.01], [0.431, 1.775, 11.757], [4.858, 3.854, 11.408], [0.621, 7.326, 6.016], [3.942, 5.403, 9.471], [8.961, 0.842, 20.206], [5.556, 0.721, 9.563], [4.346, 8.785, 10.732], [2.228, 7.192, 5.805], [7.883, 9.722, 12.56], [4.264, 2.882, 5.967], [7.805, 0.562, 6.021], [8.265, 0.832, 7.566], [0.186, 8.339, 11.722], [5.486, 2.28, 9.098], [6.728, 4.862, 9.133], [6.435, 10.212, 6.017], [4.238, 3.925, 7.224], [8.317, 4.98, 12.847], [4.31, 6.599, 7.104], [9.799, 4.424, 12.977], [3.308, 7.849, 6.814], [1.456, 2.035, 10.465], [9.795, 7.724, 8.863], [9.574, 0.849, 9.855], [7.058, 3.302, 5.704], [5.613, 7.901, 11.092], [2.626, 5.319, 11.822], [5.545, 3.432, 5.087], [0.199, 7.421, 7.601], [4.517, 2.024, 13.333], [3.56, 8.092, 20.202], [5.793, 3.309, 15.578], [3.289, 4.359, 22.374], [-0.593, 4.362, 23.849], [7.392, 3.496, 17.044], [2.423, 7.907, 18.633], [4.704, 6.114, 21.891], [2.175, 6.109, 22.086], [1.849, 0.858, 23.897], [4.804, 7.703, 15.173], [5.952, 2.608, 23.475], [2.348, 4.322, 18.553], [7.426, 6.11, 22.086], [5.953, 9.608, 23.475], [2.28, 9.81, 14.76], [8.718, 7.907, 20.212], [1.211, 1.89, 19.442], [7.098, 7.858, 23.898], [4.658, 4.362, 23.846], [4.702, 2.612, 21.889], [1.181, 5.472, 13.247], [0.704, 9.607, 23.476], [1.286, 9.716, 18.644], [9.052, 5.931, 17.837], [0.703, 6.108, 23.477], [3.29, 7.859, 22.376], [9.012, 9.943, 18.09], [8.689, 4.37, 20.287], [0.703, 2.608, 23.474], [-0.592, 0.862, 23.848], [6.852, 5.492, 16.366], [8.541, 4.359, 22.374], [8.54, 7.861, 22.375], [-0.593, 7.864, 23.851], [-0.547, 2.613, 21.891], [0.317, 5.451, 15.226], [6.106, 0.796, 20.154], [9.652, 6.094, 19.715], [5.548, 9.033, 16.452], [2.176, 9.608, 22.086], [1.323, 3.144, 17.082], [9.019, 6.227, 15.912], [7.099, 0.858, 23.897], [1.685, 3.451, 13.994], [7.506, 0.916, 18.7], [3.524, 0.633, 19.774], [1.848, 7.856, 23.899], [2.175, 2.611, 22.085], [10.089, 7.957, 15.781], [7.425, 9.61, 22.086], [-0.453, 9.373, 19.744], [1.849, 4.358, 23.9], [3.44, 4.214, 20.209], [8.539, 0.86, 22.373], [6.534, 2.894, 18.72], [-0.54, 2.829, 19.781], [2.675, 6.112, 17.872], [3.288, 0.86, 22.374], [4.657, 0.863, 23.847], [-0.546, 6.114, 21.892], [7.426, 2.61, 22.085], [4.657, 7.862, 23.85], [4.902, 9.681, 19.732], [-0.546, 9.612, 21.89], [0.068, 1.477, 14.77], [2.357, 6.816, 14.184], [5.954, 6.108, 23.476], [4.704, 9.612, 21.892], [0.629, 7.531, 19.543], [5.125, 10.647, 15.416], [7.099, 4.358, 23.899], [0.229, 3.428, 15.502], [0.126, 6.932, 12.446], [7.85, 2.768, 10.0], [1.584, 9.166, 11.951], [8.936, 2.496, 18.123], [8.849, 3.989, 15.77], [7.49, 8.302, 16.232], [9.027, 9.618, 15.939], [2.736, 2.461, 11.444], [7.095, 3.957, 13.344], [2.323, 1.073, 18.027], [3.956, 9.066, 17.805], [3.291, 8.485, 13.727], [6.342, 9.728, 18.252], [6.286, 1.55, 14.538], [5.964, 5.25, 14.562], [0.593, 4.57, 19.472], [2.495, 9.284, 9.907], [7.973, 0.845, 12.103], [7.304, 1.444, 16.482], [7.717, 9.947, 14.15], [4.849, 2.637, 19.824], [5.011, 6.475, 11.763], [1.583, 1.426, 13.442]]}, "run_times": ["melt and quench of 2 cells with the learned potential PET-MAD, 64 runs (167 atoms): 2,156 to 4,934 s each on 4 vCPUs (AMD EPYC, Intel Xeon).", "r²SCAN relaxation, 125 runs (167 atoms): 555 to 2,486 s each on 16 vCPUs (AMD EPYC, Intel Xeon).", "HSE06 single point, 4 runs (167 atoms): 668 to 1,699 s each on 16 vCPUs (AMD EPYC, Intel Xeon)."]}